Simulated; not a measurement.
{"what": "The least recoil energy that knocks H off a surface, as in sputtering and in the ion step of plasma atomic layer etching", "surface": "β-Si₃N₄(0001) with 6.0 NH₂ and 6.0 NH per nm², then modified (added HF: 2 in the cell, or 1.3 per nm²)", "kick": "It's given to the H atom, and not to the ligands that hang on it, along the outward normal.", "series": "Other records change the material, its ending, the modifier, its coverage, the kicked atoms or the angle.", "method": "Born–Oppenheimer molecular dynamics in plane-wave PAW DFT, with r²SCAN in VASP, a cutoff of 400 eV and no dipole correction. It has Γ alone, Gaussian smearing of 0.08 eV, whose free energy it follows, and the PAW files F, H, N and Si.", "search": "The kicked atoms are given one common velocity, and the rest start still, at 0 K. Velocity Verlet moves them on VASP's forces, with no thermostat and a time step that keeps each move under about 0.1 Å. As bonds stretch, the electrons are solved again from spin-polarised starts, and a lower state is taken. A trial near the threshold then goes back to about where that state became the lower. The energy that it still gains is added to the outward motion of the kicked atoms and their ligands. A trial ends once the leading atom has turned back, or has come clear, with whatever it carries, by 2.5 Å more than the covalent radii's sum and at least 4 Å, or by 0.8 Å less once it's over the whole slab and pulled by under 0.2 eV/Å. One that does neither in 1.6 ps or 700 steps, or that nears the slab's next image, counts as not leaving. One that is clear counts as leaving if it has energy to spare. That is its kinetic energy along the normal, less the binding that remains and the numerical drift of the total energy, of which a hot molecule, or one with atoms that weren't kicked, is charged only its rise's share. The binding comes from the slab and the fragment calculated apart, each neutral and as it stands. Kicks are tried until one that takes it off and one that doesn't lie within 6%. That assumes that a stronger kick never does less, which can fail where the atom runs into others or can take them with it. Where that seemed likely, a weaker kick was tried too.", "limits": "This is one site and one direction, and counts only the first flight. What leaves is taken to be neutral, and the electrons stay in their lowest state that was found. Their total spin is free to change, which a real flight may be too quick for, and would then cost more. There are no vibrations, which would spread the threshold, and no spin–orbit coupling, which would lower it for a heavy open-shell atom. It isn't the ion energy at which sputtering begins, since an ion passes on only part of its energy, and that has to be turned outwards.", "check_against_measurements": "Three thresholds in r²SCAN were checked against electron-beam damage. A threshold's largest part is the energy to free an atom, which was checked by 24 elements' cohesive energies, without zero-point or spin–orbit terms. In r²SCAN those are a mean of 0.36 eV (6%) off, and the differences between elements 0.51 eV (25%), of which 94% have the right sign. The three thresholds meet the marks that were set beforehand, and those differences miss theirs, of 20%. Neither check has a surface of this sort, so it's unchecked.", "slab": "F₂H₄₇N₆₉Si₄₅, over 150 Å². The slab was cut from the bulk crystal, with five atomic planes. Its lowest layers are held at the bulk's places, and their cut bonds are capped with H. Its top was annealed with the learned potential PET-MAD-S 1.6, and r²SCAN+rVV10 then chose among several forms. Of the surface before its modification: The crystal's own narrow channels run straight through the slab, to its held back. The modified layer is the lowest, in r²SCAN+rVV10 in our DFT code, of those that learned potentials proposed after 3,743 trial structures. A plasma leaves a layer that is less ordered, and often thicker. Its lattice is r²SCAN+rVV10's, from our DFT code. Its free atoms were relaxed in r²SCAN in VASP, to a largest force of 0.03 eV/Å.", "threshold_in_r²SCAN": {"eV": 6.85, "between_eV": [6.8, 7.174], "found": "where the spare energy vanishes, by interpolation", "the_H_leaves_just_above_it_as": "H", "ratio_to_the_frozen_removal_energy": 1.26, "note": "After a kick of 6.8 eV, H comes clear, but too slowly along the normal to get away. It then still has 0.9 eV of sideways motion, and wasn't followed further, so it might bounce off, and a kick under this threshold remove it in the end."}, "the_kicked_atoms": {"about": "In r²SCAN, before the kick. Bonds are judged by distance, up to 1.25 times the covalent radii's sum, but none is counted between a compound's cations, and only one for an H on a non-metal. Bader's charges scatter by about 0.1 e between like atoms.", "kicked_mass_Da": 1.0, "depth_of_the_H_under_the_highest_atom_Å": 1.54, "bonds_to_the_rest_Å": {"H–F": [1.07]}, "in_the_way": "Going straight, a kicked H would pass 0.88 Å from F 162. They're 1.07 Å apart at rest, and their covalent radii sum to 0.88.", "Bader_charges_e": {"the_kicked_H": 0.67, "mean_of_the_atoms_that_hold_it": {"F": -0.81}}, "the_slab's_gap_on_these_k_points_eV": 4.2}, "frozen_removal_energy": {"about": "The energy to take the kicked atoms far away with every atom frozen, theirs and the slab's, as single points on the r²SCAN structure. The slab and the free atoms are each neutral, and each the lowest that a few starting spins led to. The other methods start from r²SCAN's electronic states, and only rVV10 has long-range dispersion. Nothing relaxes, so it's more than a desorption energy.", "eV": {"r²SCAN": 5.42, "r²SCAN+rVV10": 5.44, "PBEsol": 5.52, "RPBE": 4.99, "HSE06": 5.63}, "the_methods": "agree that it costs energy", "spread_eV": 0.64, "spread_%_of_r²SCAN's": 11.9, "moments_in_r²SCAN_μB": {"free H": 1, "the slab that is left": 0.94}}, "trials_in_r²SCAN": [{"kick_eV": 6.8, "outcome": "H comes clear, but would fall back", "after_fs": 30, "steps_calculated": 66, "highest_rise_of_its_centre_with_any_ligands_still_near_it_Å": 0.56, "kinetic_energy_along_the_normal_eV": 0.0, "binding_that_remains_eV": 0.03, "spare_eV": -0.07, "gained_by_changes_of_spin_state_eV": 0.02, "drift_of_the_total_energy_%_of_the_kick": 0.6}, {"kick_eV": 7.174, "outcome": "H leaves", "after_fs": 22, "steps_calculated": 56, "highest_rise_of_its_centre_with_any_ligands_still_near_it_Å": 0.42, "kinetic_energy_along_the_normal_eV": 0.54, "binding_that_remains_eV": 0.02, "spare_eV": 0.48, "gained_by_changes_of_spin_state_eV": 0.03, "drift_of_the_total_energy_%_of_the_kick": 0.5}, {"kick_eV": 7.888, "outcome": "H leaves", "after_fs": 17, "steps_calculated": 50, "highest_rise_of_its_centre_with_any_ligands_still_near_it_Å": 0.34, "kinetic_energy_along_the_normal_eV": 1.63, "binding_that_remains_eV": 0.02, "spare_eV": 1.57, "gained_by_changes_of_spin_state_eV": 0.04, "drift_of_the_total_energy_%_of_the_kick": 0.5}], "the_slowest_flight_that_left": {"about": "In r²SCAN, after the kick of 7.174 eV. The rise, the kinetic energy and the pull are along the normal, for the centre of mass of the kicked atoms with any ligands that hung on them, less any that have broken away. Their moment is that within the PAW spheres, which hold only part of it.", "columns": ["fs", "rise_Å", "kinetic_energy_eV", "the_cell's_potential_energy_eV", "pull_back_eV_per_Å", "moment_μB"], "rows": [], "hardest_pull_eV_per_Å": 0.55, "at_a_rise_of_Å": 0.38, "as_H_comes_clear": {"angle_from_the_normal_deg": 52, "kinetic_energy_of_its_sideways_motion_eV": 0.88, "kinetic_energy_of_the_slab_eV": 0.41, "largest_move_of_an_atom_of_the_slab_Å": 0.39}}, "least_energy_of_a_particle_that_could_give_the_kick": {"about": "By the kinematics of one elastic head-on collision, from the r²SCAN threshold. They hold only for one direct hit from behind the atom, as by an electron that has crossed a thin foil, and aren't thresholds for a plasma's ions.", "an_ion_eV": {"He": 10.6, "Ne": 37.8, "Ar": 71.3, "Kr": 146.0, "Xe": 226.0}, "an_electron_keV": 3.14}, "tests_of_the_method": {"The frozen removal energy in r²SCAN on a shifted 2×2 mesh": {"eV": 5.42, "difference_eV": 0.0, "difference_%": 0.1}}, "structure": {"about": "In Å, with atoms counted from 0.", "cell": [[13.158, 0.0, 0.0], [-6.579, 11.395, 0.0], [0.0, 0.0, 24.9]], "symbols": ["Si", "Si", "Si", "Si", "Si", "Si", "Si", "Si", "Si", "N", "N", "N", "N", "N", "N", "N", "N", "N", "N", "N", "N", "Si", "Si", "Si", "Si", "Si", "Si", "Si", "Si", "Si", "N", "N", "N", "N", "N", "N", "N", "N", "N", "N", "N", "N", "H", "H", "H", "H", "H", "H", "H", "H", "H", "H", "H", "H", "H", "H", "H", "H", "H", "H", "Si", "Si", "Si", "Si", "Si", "Si", "Si", "Si", "Si", "N", "N", "N", "N", "N", "N", "N", "N", "N", "N", "N", "N", "Si", "Si", "Si", "Si", "Si", "Si", "Si", "Si", "Si", "N", "N", "N", "N", "N", "N", "N", "N", "N", "N", "N", "N", "Si", "Si", "Si", "Si", "Si", "Si", "Si", "Si", "Si", "N", "N", "N", "N", "N", "N", "N", "N", "N", "N", "N", "N", "H", "H", "H", "H", "N", "N", "N", "H", "N", "N", "N", "H", "H", "N", "N", "N", "H", "H", "F", "H", "H", "H", "H", "H", "H", "H", "H", "H", "H", "H", "H", "H", "H", "H", "H", "H", "H", "H", "H", "F"], "positions": [[1.52, 2.207, 3.197], [1.52, 9.804, 3.197], [8.099, 6.006, 3.197], [3.908, 4.011, 3.197], [10.487, 0.212, 3.197], [-2.672, 7.809, 3.197], [1.152, 5.177, 3.197], [7.731, 1.378, 3.197], [7.731, 8.975, 3.197], [2.193, 3.798, 3.197], [8.772, 0.0, 3.197], [-4.386, 7.597, 3.197], [-0.203, 9.989, 3.197], [6.376, 6.19, 3.197], [-0.203, 2.392, 3.197], [4.609, 2.426, 3.197], [4.609, 10.023, 3.197], [-1.97, 6.225, 3.197], [-4.406, 10.375, 3.197], [2.173, 6.577, 3.197], [8.752, 2.779, 3.197], [5.059, 1.591, 4.649], [5.059, 9.188, 4.649], [-1.52, 5.39, 4.649], [-3.908, 11.183, 4.649], [2.672, 7.384, 4.649], [9.251, 3.586, 4.649], [-1.152, 10.017, 4.649], [5.427, 6.218, 4.649], [-1.152, 2.42, 4.649], [4.386, 0.0, 4.649], [4.386, 7.597, 4.649], [-2.193, 3.798, 4.649], [0.203, 5.205, 4.649], [6.782, 1.406, 4.649], [6.782, 9.003, 4.649], [1.97, 1.372, 4.649], [1.97, 8.969, 4.649], [8.549, 5.171, 4.649], [4.406, 4.818, 4.649], [10.985, 1.02, 4.649], [-2.173, 8.617, 4.649], [4.546, 1.866, 2.36], [4.546, 9.463, 2.36], [-2.033, 5.664, 2.36], [-3.89, 10.602, 2.359], [2.69, 6.803, 2.359], [9.268, 3.005, 2.359], [-0.657, 10.323, 2.36], [5.922, 6.525, 2.36], [-0.657, 2.727, 2.36], [1.971, 1.461, 2.0], [1.971, 9.058, 2.0], [8.55, 5.26, 2.0], [4.328, 4.775, 2.0], [10.907, 0.976, 2.0], [-2.251, 8.573, 2.0], [0.28, 5.159, 2.0], [6.859, 1.361, 2.0], [6.859, 8.958, 2.0], [1.505, 2.211, 6.104], [1.503, 9.804, 6.103], [8.09, 6.015, 6.088], [3.913, 3.997, 6.102], [10.493, 0.199, 6.105], [-2.661, 7.799, 6.108], [1.159, 5.19, 6.103], [7.738, 1.388, 6.103], [7.739, 8.991, 6.099], [2.193, 3.801, 6.121], [8.772, -0.002, 6.123], [-4.386, 7.604, 6.119], [-0.223, 9.98, 6.098], [6.361, 6.187, 6.101], [-0.221, 2.388, 6.097], [4.623, 2.414, 6.095], [4.62, 10.007, 6.097], [-1.96, 6.212, 6.097], [-4.404, 10.396, 6.097], [2.18, 6.594, 6.097], [8.756, 2.795, 6.096], [5.082, 1.586, 7.557], [5.071, 9.182, 7.561], [-1.503, 5.382, 7.558], [-3.909, 11.213, 7.552], [2.665, 7.401, 7.56], [9.247, 3.6, 7.558], [-1.168, 9.998, 7.565], [5.414, 6.196, 7.562], [-1.164, 2.402, 7.562], [4.388, 0.001, 7.651], [4.39, 7.59, 7.666], [-2.192, 3.795, 7.655], [0.217, 5.214, 7.558], [6.799, 1.41, 7.556], [6.793, 9.008, 7.556], [1.959, 1.389, 7.559], [1.957, 8.977, 7.558], [8.557, 5.191, 7.534], [4.404, 4.799, 7.56], [10.989, 0.997, 7.56], [-2.175, 8.595, 7.567], [1.538, 2.2, 9.038], [1.535, 9.811, 9.021], [8.131, 6.034, 8.963], [3.892, 4.017, 9.021], [10.476, 0.234, 9.032], [-2.673, 7.831, 9.058], [1.141, 5.161, 9.025], [7.722, 1.371, 9.026], [7.741, 8.972, 9.002], [2.188, 3.798, 9.181], [8.772, 0.005, 9.18], [-4.391, 7.604, 9.167], [-0.159, 10.011, 8.944], [6.439, 6.17, 8.946], [-0.157, 2.398, 8.942], [4.575, 2.455, 8.938], [4.561, 10.044, 8.95], [-2.016, 6.259, 8.93], [-4.427, 10.348, 8.926], [2.164, 6.528, 8.94], [8.716, 2.75, 8.933], [4.083, 9.418, 9.606], [-2.202, 5.648, 9.721], [9.357, 2.855, 9.718], [-0.489, 10.703, 9.622], [2.108, 1.416, 10.458], [2.105, 8.982, 10.429], [6.883, 6.656, 12.288], [7.369, 7.282, 12.929], [4.333, 4.903, 10.443], [10.926, 1.105, 10.449], [-2.225, 8.586, 10.513], [3.798, 4.647, 11.266], [10.448, 0.814, 11.294], [0.159, 5.115, 10.446], [6.727, 1.278, 10.434], [6.858, 9.101, 10.513], [-0.399, 5.929, 10.676], [7.226, 1.044, 11.285], [8.607, 5.203, 10.268], [5.317, 4.984, 10.669], [6.075, 2.038, 10.593], [4.169, 1.819, 9.628], [6.033, 9.695, 10.42], [10.243, 8.941, 11.168], [7.584, 6.007, 11.933], [7.791, 9.663, 11.385], [6.615, 8.225, 10.992], [6.227, 6.117, 12.849], [-0.526, 3.029, 9.654], [1.769, 8.038, 10.579], [2.91, 6.504, 9.638], [11.91, 1.266, 10.621], [2.05, 9.528, 11.282], [-3.771, 10.435, 9.701], [6.012, 6.639, 9.741], [2.241, 2.022, 11.258], [0.628, 4.759, 11.271], [1.838, 0.489, 10.764], [-1.313, 9.005, 10.622], [8.574, 10.057, 11.993]], "held_atoms": [0, 1, 2, 3, 4, 5, 6, 7, 8, 9, 10, 11, 12, 13, 14, 15, 16, 17, 18, 19, 20, 21, 22, 23, 24, 25, 26, 27, 28, 29, 30, 31, 32, 33, 34, 35, 36, 37, 38, 39, 40, 41, 42, 43, 44, 45, 46, 47, 48, 49, 50, 51, 52, 53, 54, 55, 56, 57, 58, 59], "kicked_atoms": [148], "direction_of_the_kick": [0, 0, 1], "moves_of_over_0.2_Å_by_the_end_of_the_trial_at_7.174_eV": {"H 145": [0.15, 0.15, 0.24], "H 148": [1.77, 0.95, 3.86], "H 149": [0.24, 0.18, 0.25], "F 162": [-0.05, -0.03, 0.24]}}, "run_times": ["r²SCAN relaxation in VASP (163 atoms): 546 s on 32 vCPUs (AMD EPYC).", "single point in VASP (r²SCAN), 7 runs (162 to 163 atoms): 96 to 1,253 s each on 32 vCPUs (AMD EPYC, Intel Xeon).", "single points of a free atom or molecule in VASP, in several spin states (r²SCAN) (1 atoms): 19 s on 16 vCPUs (Intel Xeon).", "a leg of a r²SCAN trajectory in VASP, 6 runs (163 atoms): 1,921 to 4,650 s each on 32 vCPUs (AMD EPYC).", "single points in VASP (r²SCAN, r²SCAN+rVV10, PBEsol, RPBE), 2 runs (162 to 163 atoms): 240 to 675 s each on 32 vCPUs (AMD EPYC).", "single points of a free atom or molecule in VASP, in several spin states (r²SCAN, r²SCAN+rVV10, PBEsol, RPBE) (1 atoms): 44 s on 16 vCPUs (Intel Xeon).", "r²SCAN single point in VASP, with Bader's charges by critic2 (163 atoms): 175 s on 32 vCPUs (AMD EPYC).", "single points in VASP (r²SCAN, HSE06), 2 runs (162 to 163 atoms): 667 to 2,485 s each on 32 vCPUs (AMD EPYC, Intel Xeon).", "single points of a free atom or molecule in VASP, in several spin states (r²SCAN, HSE06) (1 atoms): 64 s on 16 vCPUs (AMD EPYC)."]}